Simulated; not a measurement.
{"formula": "C30H48O", "space_group": "P1", "property": "band gap", "method": {"name": "HSE06, without phonons or spin–orbit coupling, but for the values that name the coupling", "program": "dft", "known_error": "In our tests on crystals of molecules or rare-gas atoms, HSE06's gap was 2 to 4.6 eV narrower than our G₀W₀'s and 3.8 narrower than one measured band gap, though 0.3 above one edge of absorption."}, "notes": ["Coordinates of k are in the reciprocal axes of the conventional cell."], "structure": {"cell": {"a": 6.049, "b": 7.126, "c": 14.975, "alpha": 90.55, "beta": 97.9, "gamma": 113.68}, "sites": [["C", "1a", 0, 0, 0], ["C", "1a", 0.0027, 0.0128, 0.896], ["C", "1a", -0.0022, 0.2123, 0.8566], ["C", "1a", 0.0128, 0.2214, 0.4688], ["C", "1a", 0.035, 0.8051, 0.0276], ["C", "1a", 0.0457, 0.2116, 0.7587], ["C", "1a", 0.092, 0.8009, 0.1304], ["C", "1a", 0.1392, 0.2275, 0.2087], ["C", "1a", 0.1427, 0.9348, 0.6941], ["C", "1a", 0.1799, 0.383, 0.7223], ["C", "1a", 0.2071, 0.3878, 0.0149], ["C", "1a", 0.2022, 0.3983, 0.913], ["C", "1a", 0.2081, 0.3813, 0.6248], ["C", "1a", 0.2273, 0.1906, 0.0452], ["C", "1a", 0.3101, 0.1947, 0.149], ["C", "1a", 0.3191, 0.987, 0.1663], ["C", "1a", 0.3758, 0.8503, 0.4456], ["C", "1a", 0.5656, 0.3649, 0.1765], ["C", "1a", 0.6382, 0.8776, 0.4411], ["C", "1a", 0.629, 0.7038, 0.3778], ["C", "1a", 0.737, 0.8461, 0.7423], ["C", "1a", 0.7568, 0.9843, 0.0266], ["C", "1a", 0.7529, 0.2332, 0.8568], ["C", "1a", 0.7684, 0.8633, 0.5349], ["C", "1a", 0.7821, 0.089, 0.4046], ["C", "1a", 0.8163, 0.8163, 0.8408], ["C", "1a", 0.8083, 0.3791, 0.5606], ["C", "1a", 0.823, 0.0426, 0.6036], ["C", "1a", 0.9387, 0.0104, 0.6995], ["C", "1a", 0.9635, 0.2536, 0.5644], ["H", "1a", 0.0447, 0.3979, 0.0349], ["H", "1a", 0.0713, 0.785, 0.6566], ["H", "1a", 0.1005, 0.3716, 0.4418], ["H", "1a", 0.1225, 0.6644, 0.1484], ["H", "1a", 0.1456, 0.1518, 0.4725], ["H", "1a", 0.1353, 0.3781, 0.1992], ["H", "1a", 0.1851, 0.0226, 0.8881], ["H", "1a", 0.186, 0.7968, 0.9971], ["H", "1a", 0.1856, 0.5399, 0.8925], ["H", "1a", 0.2222, 0.9177, 0.7618], ["H", "1a", 0.2106, 0.2276, 0.2799], ["H", "1a", 0.2643, 0.5295, 0.7616], ["H", "1a", 0.2907, 0.0418, 0.662], ["H", "1a", 0.2786, 0.5383, 0.6032], ["H", "1a", 0.3435, 0.3212, 0.6134], ["H", "1a", 0.3626, 0.5227, 0.0484], ["H", "1a", 0.269, 0.7, 0.4686], ["H", "1a", 0.2856, 0.8623, 0.3787], ["H", "1a", 0.3798, 0.182, 0.0152], ["H", "1a", 0.3782, 0.4085, 0.8973], ["H", "1a", 0.3698, 0.9672, 0.4918], ["H", "1a", 0.5596, 0.5158, 0.1744], ["H", "1a", 0.5332, 0.5535, 0.4034], ["H", "1a", 0.5352, 0.7071, 0.3105], ["H", "1a", 0.6405, 0.3496, 0.2452], ["H", "1a", 0.5805, 0.8875, 0.737], ["H", "1a", 0.6053, 0.9038, 0.9723], ["H", "1a", 0.5941, 0.0888, 0.8383], ["H", "1a", 0.6917, 0.358, 0.1321], ["H", "1a", 0.6523, 0.7475, 0.8727], ["H", "1a", 0.6265, 0.296, 0.5218], ["H", "1a", 0.6468, 0.0412, 0.6145], ["H", "1a", 0.6643, 0.1722, 0.3922], ["H", "1a", 0.6728, 0.6991, 0.7028], ["H", "1a", 0.6585, 0.7177, 0.561], ["H", "1a", 0.7406, 0.2901, 0.923], ["H", "1a", 0.7541, 0.133, 0.0415], ["H", "1a", 0.7145, 0.8989, 0.0863], ["H", "1a", 0.7382, 0.3426, 0.8082], ["H", "1a", 0.7852, 0.4162, 0.6288], ["H", "1a", 0.8279, 0.0654, 0.3388], ["H", "1a", 0.8136, 0.7194, 0.3713], ["H", "1a", 0.8952, 0.7023, 0.8428], ["H", "1a", 0.8715, 0.6675, 0.0013], ["H", "1a", 0.8955, 0.5227, 0.529], ["H", "1a", 0.9398, 0.8538, 0.5253], ["H", "1a", 0.9394, 0.7998, 0.1623], ["H", "1a", 0.9518, 0.1129, 0.1954], ["O", "1a", 0.5022, 0.9708, 0.2032]], "relaxed_in": "r²SCAN+rVV10", "starting_structure": "a measured one from the Crystallography Open Database"}, "values": {"band_gap_eV": 5.06, "gap_type": "indirect", "valence_top_at": "Γ", "conduction_bottom_at": "zone-boundary point k = (−0.5, 0.5, 0.5)", "least_direct_gap_eV": 5.2, "least_direct_gap_at": "zone-boundary point k = (0, 0, 0.5)", "band_gap_with_spin_orbit_eV": 5.06}, "ground_state": {"method": "r²SCAN+rVV10", "program": "dft", "energy_above_hull_meV_per_atom": 82, "band_gap_eV": 4.02, "magnetic_order": "none"}, "notes_on_the_results": {"notes": ["Spin–orbit coupling doesn't change the gap in r²SCAN on this structure, and so is taken not to change HSE06's.", "The remaining notes are on the crystal's structure and ground state.", "Its volume ends 7% smaller than in the measured structure from which it began. The calculation leaves out thermal and zero-point expansion."]}, "run_times": {"this_property": ["HSE06 single point with band energies (79 atoms, 12 k-points, bands at 6 k-points): 67 s on 16 vCPUs (Intel Xeon).", "r²SCAN single point, 2 runs (79 atoms): 15 s (24 k-points) and 22 s (72 k-points) on 16 vCPUs.", "r²SCAN single point with band energies, 3 runs (79 atoms, 24 k-points): from 26 s (bands at 15 k-points) to 34 s (bands at 79 k-points) on 16 vCPUs, summing to 87 s.", "r²SCAN+SOC single point with band energies (79 atoms, 24 k-points, with a search for the band edges over many further k-points): 5.3 min on 16 vCPUs (Intel Xeon).", "Together these used 2.3 vCPU-hours.", "Of these, the runs added for a study of the band edges with spin–orbit coupling (methods run: r²SCAN, r²SCAN+SOC) used 2.0 vCPU-hours.", "A calculation may also rest on runs that weren't added for it."]}}